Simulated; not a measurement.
{"material": "amorphous GeO₂", "defect": "P in place of O", "method": "These results are calculated by density functional theory, in the hybrid HSE06 unless a key names another functional. The film is modelled by 6 periodic cells, with no surface, which were chosen from 11 for a low energy and a wide gap. First the learned potential PET-MAD-S 1.6 quenched them from the melt at about 60 K/ps, with springs to keep hot anions from pairing. r²SCAN then aged each by keeping whichever of over 100 local disturbances lowered it, and r²SCAN+rVV10 relaxed it to zero stress. Plain r²SCAN then relaxed its atoms once more. Each site is a random O atom of a cell. The film only relaxes about the defect, and isn't melted or annealed with it, so an impurity that was there during growth may be bonded otherwise. Our plane-wave PAW DFT code relaxed each charge at fixed volume and spin, first in r²SCAN (500 eV) from distorted starts and from the neighbouring charges' structures, and then in HSE06 (450 eV) from the best of those, at the k-point (¼, ¼, ¼), with Γ too for the band edges. Spin–orbit coupling and zero-point motion are left out. Charged cells have Kumagai and Oba's correction, and vertical levels that of Gake et al., both in our own code, with the film's dielectric constants from perturbation theory in r²SCAN, at Γ in one to three of its cells.", "known_error": "In our tests, mostly on vacancies, H and main-group guests in oxides and nitrides, a site's thermodynamic level in HSE06 moved by 0.05 eV in VASP at the same structures (root mean square), by 0.2 in a cell four times as large, and by 0.2 with 60% more starts, which moved a mean of six sites by 0.1. Most hardly moved, and a few by 1 eV or more. Those starts moved HSE06's vertical levels by 0.4 eV, and formation energies in both HSE06 and r²SCAN by 0.2, apart from two sites in Si₃N₄. Where we compared them, HSE06's gaps of such cells lay from about 1.5 eV under measured ones (SiO₂ and AlN) to about 1 over (Nb₂O₅), so whether a level near an edge is in a real film's gap isn't settled.", "check_against_measurements": "In HSE06, eleven vertical levels in amorphous oxides were 0.9 eV from measured absorption, photoemission and detrapping energies (root mean square), which misses our bar of 0.6, though an absorption also has the attraction that these leave out. The error in a change was 1.2 eV, against 2.1 for predicting none. HSE06's thermodynamic levels in two silicate glasses failed against redox potentials in melts: under 80% of pairs were in order, and changes were worse than predicting none. A melt compensates each charge and these cells don't, and the errors follow the defect's charge, by about 1 eV for each unit.", "definitions": "A level is the Fermi level at which two relaxed charges are equal in energy, whatever barrier lies between them. A vertical level keeps the atoms of its first charge, and has no attraction between electron and hole. Each method's edges are its own highest filled and lowest empty levels of the same cell with nothing added. They can be tail states, and they and the film's own traps can lie on the miscoordinated atoms that a fast quench leaves. U is the level at which a charge gains an electron less that at which it loses one. It is given only at sites where every carrier is on or beside the defect, so its mean needn't be the difference of the mean levels. A carrier counts as spread if under about half of it lies in a sphere of 15 atoms' volume. So small a cell can't hold a shallow, hydrogen-like state. A state with no unpaired electron is spin-restricted. Each method has its own state of each charge, which is the lowest that it found, except that one with a spread carrier has to be 0.7 eV lower to count, and one with a carrier trapped elsewhere 0.5 eV. Charges that weren't tried can be lower, as the film itself can trap further carriers. A bond is any contact within 0.45 Å of the covalent radii's sum that no third atom bridges at over 80°. Formation energies have the Fermi level at the method's own valence edge, and exchange atoms with black P and O₂ molecules. They leave out what the glass itself gained, where undoing the defect shows a gain. An atom's spin or share is that in its Voronoi cell.", "charges_tried": ["+1", "0", "−1"], "site": "5 of 6", "place_angstrom": [3.03, 5.42, 2.92], "bonds_of_the_O_that_was_there_in_r2scan": "Ge at 1.73, Ge at 1.74 Å", "the_host_cells_atoms_by_number_of_bonds_in_r2scan": {"Ge": {"4": 36}, "O": {"2": 72}}, "structure_before_relaxing_made_from_the_r2scan_host": {"lattice_angstrom": [[12.326, -0.205, -0.277], [-0.206, 11.805, -0.128], [-0.279, -0.127, 11.4]], "positions_angstrom": {"Ge1": [4.34, 6.1, 3.84], "Ge2": [3.3, 0.14, 9.24], "Ge3": [2.19, 4.35, 8.9], "Ge4": [5.08, 2.06, 2.57], "Ge5": [4.16, 5.97, 7.0], "Ge6": [8.89, 7.92, 3.61], "Ge7": [11.45, 9.47, 8.55], "Ge8": [5.05, 1.23, 6.77], "Ge9": [4.36, 2.43, 10.8], "Ge10": [7.1, 5.72, 4.65], "Ge11": [1.97, 9.57, 7.82], "Ge12": [6.59, 3.94, 7.17], "Ge13": [1.63, 4.59, 3.51], "Ge14": [11.07, 9.94, 3.8], "Ge15": [8.91, 7.89, 9.43], "Ge16": [0.25, 2.47, 1.56], "Ge17": [8.96, 4.91, 8.85], "Ge18": [4.72, 11.15, 3.91], "Ge19": [4.97, 8.71, 7.75], "Ge20": [1.49, 6.27, 11.2], "Ge21": [6.52, 8.93, 5.05], "Ge22": [4.21, 7.78, 1.2], "Ge23": [-0.07, 11.8, -0.16], "Ge24": [9.91, 2.14, 8.42], "Ge25": [1.78, 11.07, 4.94], "Ge26": [0.57, 1.84, 8.25], "Ge27": [-0.16, 6.57, 2.27], "Ge28": [1.33, 9.04, 0.97], "Ge29": [6.85, 10.15, 9.62], "Ge30": [10.08, 4.5, 0.68], "Ge31": [7.22, 1.48, 10.13], "Ge32": [10.77, -0.15, 6.56], "Ge33": [2.85, 2.35, 4.96], "Ge34": [10.52, 0.23, 1.87], "Ge35": [8.05, 2.21, 1.78], "Ge36": [7.4, 8.48, 0.58], "O37": [3.23, 10.33, 4.32], "O38": [3.37, 3.57, 9.93], "O39": [0.95, 1.52, 0.26], "O40": [9.11, 6.57, 8.31], "O41": [0.83, 5.72, 1.1], "O42": [0.9, 7.92, 10.92], "O43": [11.26, 3.22, 0.68], "O44": [4.82, 0.31, 2.57], "O45": [10.51, 10.1, 7.22], "O46": [8.13, 7.38, 10.91], "O47": [8.25, 8.95, 4.89], "O48": [11.92, 1.11, 2.44], "O49": [7.26, 4.5, 8.68], "O50": [7.61, 4.64, 5.91], "O51": [4.96, 4.43, 6.87], "O52": [0.27, 5.69, 3.72], "O53": [1.84, 3.76, 5.03], "O54": [7.19, -0.01, 9.24], "O55": [3.48, 6.52, 0.2], "O56": [4.59, 0.12, 8.04], "O57": [5.86, 2.55, 9.88], "O58": [3.05, 9.11, 1.33], "O59": [0.45, 8.76, 8.11], "O60": [2.81, 5.73, 8.04], "O61": [5.49, 0.42, 5.3], "O62": [8.57, 6.21, 3.86], "O63": [5.26, 9.51, 9.26], "O64": [1.95, 0.91, 4.52], "O65": [11.51, 1.82, 9.05], "O66": [6.77, 2.4, 2.94], "O67": [8.04, 8.41, 2.18], "O68": [6.19, 7.2, 5.11], "O69": [1.93, 1.17, 9.05], "O70": [0.47, 10.14, 4.3], "O71": [5.85, 9.59, 6.51], "O72": [3.6, 6.4, 5.4], "O73": [4.69, 7.49, 2.85], "O74": [10.52, 8.55, 9.69], "O75": [5.76, 5.04, 3.75], "O76": [10.76, 0.04, 0.12], "O77": [9.85, 3.79, 7.83], "O78": [0.74, 10.65, 0.89], "O79": [4.7, 2.92, 1.1], "O80": [6.48, 2.19, 7.13], "O81": [3.96, 0.72, 10.73], "O82": [5.35, 7.01, 7.78], "O83": [0.32, 8.25, 2.21], "O84": [8.77, 2.19, 9.74], "O85": [7.5, 10.12, -0.07], "O86": [5.73, 8.04, 0.39], "O87": [-0.04, 0.96, 6.87], "O88": [5.91, 9.89, 3.72], "O89": [9.18, 1.11, 2.51], "O90": [10.6, 8.24, 3.83], "O91": [9.54, 0.94, 7.18], "O92": [7.43, 1.29, 0.43], "O93": [7.95, 9.15, 8.67], "O94": [2.52, 10.31, 9.31], "O95": [3.27, 8.54, 7.31], "O96": [9.59, 4.95, 10.46], "O97": [1.19, 3.42, 7.83], "O98": [1.78, 10.89, 6.68], "O99": [1.07, 5.17, 9.96], "O100": [1.54, 3.29, 2.34], "O101": [10.51, 5.95, 1.6], "O102": [3.54, 2.09, 6.54], "O103": [10.4, 10.38, 2.26], "O104": [-0.26, 11.12, 9.6], "O105": [10.32, 11.2, 4.77], "O106": [8.61, 3.82, 1.36], "O107": [4.12, 2.75, 3.84], "P108": [3.03, 5.42, 2.92]}}, "gap_in_hse06_ev": 5.19, "gap_in_r2scan_ev": 3.9, "levels": [{"charges": "+1/0", "above_valence_edge_in_hse06_ev": 3.73, "below_conduction_edge_in_hse06_ev": 1.47, "above_valence_edge_in_r2scan_ev": 2.84}, {"charges": "0/−1", "above_valence_edge_in_hse06_ev": 3.02, "below_conduction_edge_in_hse06_ev": 2.18, "above_valence_edge_in_r2scan_ev": 2.09}, {"charges": "+1/−1", "above_valence_edge_in_hse06_ev": 3.37, "below_conduction_edge_in_hse06_ev": 1.82, "above_valence_edge_in_r2scan_ev": 2.46}], "vertical_levels": [{"from_charge": "0", "to_charge": "+1", "above_valence_edge_in_hse06_ev": 1.73, "below_conduction_edge_in_hse06_ev": 3.46}, {"from_charge": "0", "to_charge": "−1", "above_valence_edge_in_hse06_ev": 5.67, "below_conduction_edge_in_hse06_ev": -0.48, "notes_on_hse06": ["Here it lies within the conduction band."]}, {"from_charge": "−1", "to_charge": "0", "above_valence_edge_in_hse06_ev": 1.42, "below_conduction_edge_in_hse06_ev": 3.77}], "u_by_charge_in_hse06_ev": {"0": -0.71}, "states_in_hse06": [{"charge": "+1", "unpaired_electrons": 0, "carriers": "on or beside the defect", "lowest_of_the_charges_tried_at_fermi_levels": "below 3.37 eV", "formation_energy_in_r2scan_ev": 2.45, "correction_included_in_hse06_ev": 0.4, "bonds_of_the_added_P": "O at 1.79, Ge at 2.31, Ge at 2.34 Å", "new_bonds_between_anions": ["O55–P108 at 1.80 Å"], "unpaired_electrons_tried_in_either_method": [0, 2], "starts": {"HSE06": 2, "r²SCAN": 17}, "largest_force_ev_per_angstrom": 0.02, "relaxed_positions_of_atoms_that_moved_over_0.15_angstrom": {"Ge1": [4.55, 6.04, 3.82], "Ge10": [7.28, 5.79, 4.84], "Ge16": [0.08, 2.39, 1.64], "Ge20": [1.34, 6.23, 11.34], "Ge22": [4.22, 7.98, 1.51], "Ge27": [-0.3, 6.63, 2.35], "Ge34": [10.38, 0.14, 1.82], "O41": [0.52, 5.7, 1.08], "O42": [1.13, 7.91, 10.96], "O43": [11.06, 3.14, 0.84], "O48": [11.84, 0.91, 2.4], "O49": [7.3, 4.47, 8.82], "O50": [7.66, 4.69, 6.11], "O51": [5.0, 4.41, 7.04], "O52": [0.32, 5.85, 3.78], "O55": [3.15, 6.47, 1.09], "O58": [3.06, 9.26, 1.36], "O62": [8.77, 6.27, 4.12], "O67": [7.93, 8.19, 2.26], "O70": [0.5, 10.24, 4.04], "O72": [3.69, 6.2, 5.34], "O73": [4.57, 7.68, 3.16], "O75": [6.05, 5.11, 3.8], "O79": [4.83, 2.78, 0.99], "O85": [7.32, 10.01, 0.0], "O86": [5.65, 7.86, 0.55], "O98": [1.59, 10.82, 6.58], "O99": [1.25, 5.1, 10.1], "O100": [1.23, 3.22, 2.56], "O101": [10.38, 5.94, 1.74], "O102": [3.62, 2.19, 6.43], "O103": [10.22, 10.31, 2.26], "O107": [4.0, 2.87, 3.61], "P108": [3.44, 5.0, 2.09]}}, {"charge": "0", "unpaired_electrons": 1, "carriers": "on or beside the defect", "formation_energy_in_r2scan_ev": 5.29, "bonds_of_the_added_P": "Ge at 2.23, Ge at 2.23 Å", "atoms_with_most_spin": [{"atom": "P108", "spin": 0.72}], "other_minima": [{"uncorrected_energy_over_this_in_hse06_ev": 0.11, "unpaired_electrons": 1}], "unpaired_electrons_tried_in_either_method": [1], "starts": {"HSE06": 3, "r²SCAN": 20}, "largest_force_ev_per_angstrom": 0.017, "relaxed_positions_of_atoms_that_moved_over_0.15_angstrom": {"Ge1": [4.49, 6.01, 3.67], "Ge5": [4.24, 5.89, 6.83], "Ge6": [8.97, 8.01, 3.7], "Ge10": [7.28, 5.73, 4.66], "Ge12": [6.68, 3.88, 7.03], "Ge16": [-0.01, 2.47, 1.56], "Ge17": [8.85, 4.89, 8.98], "Ge20": [1.51, 6.47, 11.12], "Ge22": [4.23, 7.95, 1.22], "Ge34": [10.3, 0.04, 1.75], "Ge36": [7.45, 8.59, 0.69], "O38": [3.21, 3.59, 10.07], "O39": [0.81, 1.52, 0.34], "O40": [9.11, 6.55, 8.5], "O41": [0.89, 5.84, 1.02], "O42": [0.88, 8.1, 10.94], "O43": [11.33, 3.4, 0.4], "O45": [10.47, 10.24, 7.29], "O46": [8.2, 7.5, 11.05], "O48": [11.42, 1.21, 2.35], "O50": [7.77, 4.55, 5.83], "O51": [5.11, 4.42, 6.56], "O55": [3.5, 6.79, 0.1], "O57": [5.71, 2.52, 9.73], "O60": [2.91, 5.54, 7.85], "O62": [8.75, 6.3, 3.93], "O68": [6.36, 7.16, 5.19], "O72": [3.72, 6.36, 5.23], "O75": [6.04, 5.14, 3.61], "O76": [10.67, -0.12, 0.03], "O77": [9.92, 3.86, 8.05], "O79": [4.71, 2.77, 1.06], "O86": [5.79, 8.16, 0.48], "O89": [8.78, 0.62, 2.32], "O90": [10.67, 8.3, 3.95], "O91": [9.55, 1.07, 7.08], "O92": [7.27, 1.55, 0.36], "O96": [8.97, 4.82, 10.71], "O97": [1.08, 3.45, 7.94], "O99": [1.14, 5.45, 9.81], "O100": [1.05, 3.12, 2.7], "O106": [8.89, 3.59, 1.79], "P108": [3.27, 4.88, 2.18]}}, {"charge": "−1", "unpaired_electrons": 0, "lowest_of_the_charges_tried_at_fermi_levels": "above 3.37 eV", "formation_energy_in_r2scan_ev": 7.37, "correction_included_in_hse06_ev": 0.16, "bonds_of_the_added_P": "Ge at 2.23, Ge at 2.30, Ge at 2.31 Å", "unpaired_electrons_tried_in_either_method": [0], "starts": {"HSE06": 1, "r²SCAN": 10}, "largest_force_ev_per_angstrom": 0.03, "relaxed_positions_of_atoms_that_moved_over_0.15_angstrom": {"Ge1": [4.92, 6.21, 4.09], "Ge3": [2.07, 4.29, 8.86], "Ge5": [4.27, 5.86, 7.14], "Ge10": [7.54, 5.75, 5.17], "Ge12": [6.77, 3.85, 7.39], "Ge13": [1.93, 4.79, 3.33], "Ge19": [4.83, 8.66, 7.71], "Ge20": [1.33, 6.45, 10.85], "Ge21": [6.41, 8.75, 4.95], "Ge22": [3.98, 7.38, 1.06], "Ge29": [6.68, 10.04, 9.7], "Ge33": [2.93, 2.49, 4.96], "Ge36": [7.31, 8.24, 0.64], "O38": [3.17, 3.51, 9.99], "O41": [0.98, 5.95, 0.96], "O42": [0.72, 8.11, 10.79], "O45": [10.34, 10.16, 7.36], "O46": [7.94, 7.24, 10.8], "O47": [8.16, 8.96, 4.71], "O49": [7.4, 4.37, 8.93], "O50": [7.96, 4.46, 6.26], "O51": [5.18, 4.39, 7.12], "O52": [0.58, 5.89, 3.61], "O53": [1.99, 3.94, 4.88], "O54": [7.1, -0.11, 9.39], "O55": [3.35, 6.76, -0.49], "O58": [2.99, 8.82, 1.38], "O59": [0.29, 8.81, 8.01], "O60": [2.77, 5.52, 7.9], "O61": [5.27, 0.69, 5.24], "O62": [8.89, 6.2, 4.16], "O63": [5.09, 9.54, 9.2], "O64": [2.01, 1.05, 4.63], "O65": [11.47, 1.64, 9.08], "O67": [8.3, 8.05, 2.03], "O68": [6.77, 7.12, 5.91], "O70": [0.47, 10.31, 4.22], "O71": [5.61, 9.45, 6.38], "O72": [3.88, 6.28, 5.5], "O73": [5.47, 7.82, 3.74], "O75": [6.26, 5.07, 4.2], "O77": [10.0, 3.75, 8.01], "O78": [0.91, 10.74, 0.89], "O80": [6.54, 2.11, 7.25], "O82": [5.17, 7.0, 8.1], "O83": [0.19, 8.36, 2.08], "O85": [7.23, 9.89, 0.01], "O86": [5.68, 7.64, 0.75], "O88": [6.14, 10.23, 3.9], "O89": [9.27, 1.25, 2.5], "O93": [7.8, 9.11, 8.72], "O95": [3.12, 8.47, 7.29], "O96": [9.75, 5.03, 10.53], "O97": [1.05, 3.34, 7.82], "O99": [0.87, 5.24, 9.73], "O100": [1.59, 3.45, 2.22], "O101": [10.63, 5.88, 1.69], "O102": [3.59, 2.34, 6.57], "O107": [4.13, 2.87, 3.74], "P108": [3.88, 5.43, 2.28]}}]}